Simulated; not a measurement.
{"formula": "C15H11N3O4S", "space_group": "P2_1", "property": "effective masses", "method": {"name": "r²SCAN+rVV10 without spin–orbit coupling or phonons, as the bare bands' conductivity masses, averaged over each edge's carriers at 300 K", "program": "The DFT code and BoltzTraP2 26.3.1"}, "notes": ["A carrier's mass is the harmonic mean over directions.", "The distance to the next band is the least at one k-point, among the states within 0.1 eV of the edge.", "Values are capped at 50 mₑ. A heavier mass is only rough, and the interpolation's noise can make it far too light.", "Coordinates of k are in the reciprocal axes of the conventional cell."], "caution": "The crystal's structure or ground state is in some doubt; see the notes after the results.", "values": {"electron_mass_mₑ": 3.3, "electron_masses_by_direction_mₑ": {"at 5° from [10−1]": 1.7, "at 24° from [101]": 3.2, "along b": "over 50"}, "electron_density_of_states_mass_mₑ": 4.1, "effective_density_of_conduction_states_at_300_K_per_cm3": 2.1e+20, "conduction_bottom_at": "zone-boundary point k = (0.5, 0, 0)", "distance_to_the_next_conduction_band_eV": 0.0, "hole_mass_mₑ": 3.5, "hole_masses_by_direction_mₑ": {"at 21° from a": 2.1, "at 8° from [101]": 3.1, "along b": 19}, "hole_density_of_states_mass_mₑ": 3.4, "effective_density_of_valence_states_at_300_K_per_cm3": 1.6e+20, "valence_top_at": "zone-boundary point k = (0.5, 0, 0)", "distance_to_the_next_valence_band_eV": 0.0}, "structure": {"cell": {"a": 4.916, "b": 20.095, "c": 6.859, "beta": 99.56}, "sites": [["C", "2a", 0.0011, 0, 0.4636], ["C", "2a", -0.0226, 0.2495, 0.6263], ["C", "2a", 0.0121, 0.4649, 0.7117], ["C", "2a", 0.0684, 0.2682, 0.4557], ["C", "2a", 0.0891, 0.1937, 0.7341], ["C", "2a", 0.1878, 0.9171, 0.2756], ["C", "2a", 0.2126, 0.9857, 0.6199], ["C", "2a", 0.2706, 0.2296, 0.3834], ["C", "2a", 0.2864, 0.1552, 0.6673], ["C", "2a", 0.3516, 0.6468, 0.7449], ["C", "2a", 0.3977, 0.902, 0.4313], ["C", "2a", 0.3778, 0.1712, 0.4868], ["C", "2a", 0.3724, 0.2456, 0.2087], ["C", "2a", 0.4099, 0.9368, 0.607], ["C", "2a", 0.4385, 0.7044, 0.8548], ["H", "2a", -0.0158, 0.3114, 0.3718], ["H", "2a", 0.0244, 0.1808, 0.8725], ["H", "2a", 0.1516, 0.5379, 0.5214], ["H", "2a", 0.1832, 0.7774, 0.3199], ["H", "2a", 0.1717, 0.4748, 0.837], ["H", "2a", 0.2056, 0.6132, 0.7968], ["H", "2a", 0.3006, 0.2904, 0.1276], ["H", "2a", 0.3567, 0.7157, 0.9881], ["H", "2a", 0.3943, 0.5896, 0.2475], ["H", "2a", 0.4297, 0.4267, 0.268], ["H", "2a", 0.4516, 0.3642, 0.5861], ["O", "2a", 0.0219, 0.5564, 0.1349], ["O", "2a", 0.0148, 0.392, 0.0446], ["O", "2a", 0.3692, 0.8431, 0.0742], ["O", "2a", 0.4288, 0.0018, 0.9889], ["N", "2a", 0.18, 0.8816, 0.0886], ["N", "2a", 0.4145, 0.102, 0.7811], ["N", "2a", 0.4365, 0.6306, 0.5789], ["S", "2a", 0.2478, 0.0354, 0.8349]], "relaxed_in": "r²SCAN+rVV10", "starting_structure": "a measured one from the Crystallography Open Database"}, "ground_state": {"method": "r²SCAN+rVV10", "program": "dft", "energy_above_hull_meV_per_atom": 344, "magnetic_order": "none"}, "notes_on_the_results": {"notes": ["Electrons, whose edge lies at the zone-boundary point k = (0.5, 0, 0): 1.69 mₑ at 5° from [10−1], 3.17 at 24° from [101] and 800 along b, with a harmonic mean of 3.31. Their density-of-states mass, with all bands and valleys, is 4.14 mₑ. At the edge's own wavevector, the next band lies 0.01 eV higher. Among the states within 0.1 eV of the edge, that vertical distance falls to zero.", "The remaining notes are on the crystal's structure and ground state.", "Its volume ends 6% smaller than in the measured structure from which it began. The calculation leaves out thermal and zero-point expansion.", "In our tests on crystals of molecules, so narrow a gap in r²SCAN+rVV10 was typically 25 to 40% narrower than HSE06's, which may itself be too narrow."], "on_the_method": {"known_error": "We have no test on crystals of molecules or on bands as narrow as its electrons' and holes', whose masses depend strongly on the functional, and whose real carriers often hop as small polarons."}}, "run_times": {"this_property": ["r²SCAN+rVV10 single point with band energies, 4 runs (68 atoms, 16 k-points): from 28 s (bands at 38 k-points) to 3.5 min (bands at 320 k-points) on 16 vCPUs (Intel Xeon), summing to 8.8 min.", "BoltzTraP2, band interpolation and Boltzmann transport (68 atoms, 4 bands, 102 irreducible k-points): 2 s on 4 vCPUs (AMD EPYC).", "Together these used 2.3 vCPU-hours."]}}